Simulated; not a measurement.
{"formula": "BaPtAl9", "space_group": "P6_3/mmc", "property": "relaxed structure and formation energy", "method": {"name": "r²SCAN", "program": "dft", "known_error": "On alloys and other crystals with few anions or none in our tests, it missed measured formation enthalpies by 0.05 eV per atom and volumes by 1.5% on average. Its competing phases and elements may have used any of our builds. Put on one zero, their energies agreed within 0.13 meV per atom in nine of ten, but about one magnetic run in fifty ended in another state."}, "notes": ["A learned potential took the relaxation's first steps, and DFT finished it. No distortion of lower symmetry was looked for, except any that an order of spins or orbitals brings, so the crystal may be unstable against one.", "The values with spin–orbit coupling rest on a further run, with no atom moved. All the others leave it out.", "The hull is built from a list of measured and predicted phases of these elements, in the same method. Most of those were relaxed by a learned potential and then loosely by DFT, which in a few left the potential's cell as it was.", "In our tests the cohesive energies of 22 transition metals missed by 0.4 eV per atom on average, and a compound carries its elements' errors in proportion.", "The states at the Fermi level are averaged over about 0.1 eV.", "A label such as Al1 counts that element's sites, in the structure's order.", "The formation energy is relative to bcc Ba, fcc Pt and fcc Al.", "Our list of phases has no other structure of this formula, so none was compared."], "values": {"formation_energy_eV_per_atom": -0.387, "energy_above_hull_meV_per_atom": 7, "cohesive_energy_eV_per_atom": 4.03, "band_gap_eV": 0.0, "states_at_fermi_level_per_eV_per_atom": 0.25, "unenhanced_sommerfeld_coefficient_mJ_per_K2_per_mol_of_atoms": 0.6, "density_g_per_cm3": 4.53, "volume_Å3_per_atom": 19.18, "magnetic_order": "none", "formation_energy_with_spin_orbit_eV_per_atom": -0.385, "band_gap_with_spin_orbit_eV": 0.0, "states_at_fermi_level_with_spin_orbit_per_eV_per_atom": 0.26, "dimensions_of_bonding": 3, "is_polar": false, "nearest_neighbours_Å": {"Pt–Al": 2.57, "Ba–Al": 3.44}, "neighbours": {"Ba": "18 Al (6 at 3.44, 6 at 3.51 and 6 at 3.85 Å) and 2 Ba at 4.15 Å", "Pt": "9 Al (3 at 2.57 and 6 at 2.60 Å) [tricapped trigonal prism]", "Al1": "1 Pt at 2.57 Å, 10 Al (4 at 2.76, 4 at 3.03 and 2 at 3.21 Å) and 2 Ba at 3.85 Å", "Al2": "1 Pt at 2.60 Å, 8 Al at 2.76 to 3.03 Å and 2 Ba at 3.44 and 3.51 Å"}, "lowest_mixture_of_other_formulas": [{"formula": "BaAl4", "space_group": "I4/mmm", "share_of_atoms": 0.455, "formation_energy_eV_per_atom": -0.28, "structure_is_from": "the Materials Project"}, {"formula": "Pt8Al21", "space_group": "I4_1/a", "share_of_atoms": 0.33, "formation_energy_eV_per_atom": -0.809, "structure_is_from": "the Materials Project"}, {"formula": "Al", "share_of_atoms": 0.216}], "energy_above_that_mixture_meV_per_atom": 7}, "structure": {"cell": {"a": 7.657, "c": 8.309}, "sites": [["Ba", "2b", 0, 0, 0.25], ["Pt", "2c", "1/3", "2/3", 0.25], ["Al", "6h", 0.5271, 0.0542, 0.25], ["Al", "12k", 0.2101, 0.4202, 0.007]], "relaxed_in": "r²SCAN", "before_relaxation": {"source": "a guess, made by putting other elements into another crystal's structure, and relaxing or resizing it with learned potentials", "space_group": "P6_3/mmc", "cell": {"a": 7.596, "c": 8.347}, "sites": [["Ba", "2b", 0, 0, 0.25], ["Pt", "2c", "1/3", "2/3", 0.25], ["Al", "6h", 0.53, 0.06, 0.25], ["Al", "12k", 0.2093, 0.4186, 0.0085]]}}, "notes_on_the_results": {"notes": ["The relaxed crystal is itself among the listed phases, one built by analogy with a form of CaNiAl₉.", "No moments survive from a start with parallel spins."]}, "run_times": {"relaxation_and_ground_state": ["The learned potential PET-MAD, first guess at the structure, which DFT may not use (22 atoms): 15 s on 4 vCPUs (AMD EPYC).", "r²SCAN single point, 2 runs (22 atoms): 10 s (5×5×5 k-mesh, light settings) and 13 s (3×3×3 k-mesh, spin-polarised) on 4 vCPUs (AMD EPYC).", "r²SCAN single point, 2 runs (22 atoms): 9 s (5×5×5 k-mesh, spin-polarised, light settings) and 11 s (294 k-points) on 16 vCPUs (AMD EPYC).", "r²SCAN relaxation (22 atoms, 5×5×5 k-mesh, 6 steps): 9 s on 16 vCPUs (AMD EPYC).", "r²SCAN single point with band energies (22 atoms, 5×5×5 k-mesh, bands at 72 k-points): 15 s on 16 vCPUs (AMD EPYC).", "r²SCAN single point with density of states (22 atoms, 4×4×4 k-mesh, 8×8×8 k-mesh for the density of states): 11 s on 16 vCPUs (AMD EPYC).", "r²SCAN+SOC single point with density of states (22 atoms, 4×4×4 k-mesh, 8×8×8 k-mesh for the density of states): 30 s on 16 vCPUs (AMD EPYC).", "Together these used 25 vCPU-minutes."]}}